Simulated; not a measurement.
{"material": "amorphous SiO₂/largely crystalline HfO₂ with an oxide layer of 75% Ba and 25% Dy", "family": "dipole layers between amorphous silica and largely crystalline hafnia", "design": {"dopant": "Ba", "codopant": "Dy", "share": 25}, "added_cations_1e14_per_cm2": {"Ba": 5.44, "Dy": 1.81}, "method": "Learned potentials made this structure. NEP89 quenched the two films, and PET-MAD relaxed them, and then, with every mass set to 25 u, melted the middle of the stack at 5000 K, held it at 3200 K for 4.5 ps, cooled it to 1400 K in 9 ps and then to 100 K, and relaxed it. r²SCAN in our DFT code at 500 eV (PAW, Γ point, dipole correction) then relaxed it for up to 12 steps, towards 0.12 eV/Å. Atoms tagged 0 stayed where the potentials put them, and those tagged 2 moved as one body. The undoped stacks' and crystalline oxides' values were calculated beforehand in our DFT code, with the same PAW files. A threshold shift is the vacuum step of a blank, which is the same stack with a layer of HfO₂, less this stack's. The learned potential is poor for open 4f shells, so it melted Y in place of Dy, and only the DFT relaxation tells the two apart. There Dy is trivalent, with its 4f electrons held in the core, so their levels are left out of the gap.", "check_against_measurements": "This method missed its check: for six elements, differences between mean shifts were 0.32 V off, where 0.25 was allowed and predicting no change gives 0.44. That supports a large change's direction, and not its size. The other quantities are unchecked. No measured shift was compared for Ba. Measured with Dy alone, in other stacks: about −0.25 V from a 1 nm cap, of which an unknown share reached the interface (Van Elshocht et al., Journal of Vacuum Science and Technology B 27, 209, 2009).", "limits": "There is no silicon channel, gate metal or fixed charge, and the layer was put at the interface by hand. The potentials have no explicit long-range electrostatics. PET-MAD's energies favour large dipoles more than r²SCAN's do, so it probably exaggerates differences between layers. The slab's free faces can set its gap. The melt's height is fixed by an assumed volume for each oxide, which the added thickness mostly repeats.", "note": "This is one small glass. Its step scatters from glass to glass by 0.6 to 1.2 V, depending on the layer, so only the mean of many is a prediction. A state's shares are as our DFT code divides it among the atoms, and another division would give other shares.", "caution": "Some of these results are doubtful; see the notes after them.", "zero_of_the_shifts": "The blank only adds HfO₂ to HfO₂, which should shift nothing, yet its vacuum step lies 0.26 ± 0.05 V from that of the stack with no layer, for an unknown cause. So the zero of these shifts is unsure by about that much, and those from the blank were mostly more negative than the measured ones.", "threshold_shift_of_all_cells_V": {"mean": -1.202, "standard_error": 0.08, "cells": 128, "mean_from_the_stack_with_no_layer": -0.937}, "r2SCAN": {"vacuum_step_hafnia_less_silica_eV": -0.631, "slab_gap_eV": 4.311, "highest_filled_state_shares": {"Si": 0.01, "O": 0.94, "Hf": 0.01, "Dy": 0.01, "Ba": 0.03}, "lowest_empty_state_shares": {"Si": 0.0, "O": 0.4, "Hf": 0.6, "Dy": 0.0, "Ba": 0.0}, "threshold_shift_V": -0.61, "largest_force_left_eV_per_angstrom": 0.079, "dopants": {"Ba": {"effective_coordination_number": 5.14, "oxygen_bond_angstrom": 2.683, "share_of_its_oxygens_on_Si": 0.71, "share_of_its_oxygens_on_Hf": 0.39}, "Dy": {"effective_coordination_number": 4.75, "oxygen_bond_angstrom": 2.249, "share_of_its_oxygens_on_Si": 0.6, "share_of_its_oxygens_on_Hf": 0.5}}, "Si_O_Si_bridges": 40, "oxygens_on_one_Si": 16, "O_O_bonds": 0}, "structure_from_the_learned_potentials": {"cell_angstrom": [10.5, 10.5, 29.0], "elements": "Si Si O O O O Si Si O Si Si Si O O Si O O O O O Si Si Si O Si Si O O Si Si O Si O O O O O Si Si O O O O O O O O O O O Si O Si O O O Si O O O Si O O O O O O O O Si Si O O O O O Hf Hf Hf O O O Hf O O O O O Hf O Hf O Hf O O O O Hf O O Hf O Hf Hf Hf O O Hf Hf O Hf O O O O O Hf O O O O O Hf Hf Hf O Hf O Hf O O O O O O Hf O O O O O Hf O Hf O Dy Ba O Ba O O O Ba Ba O Ba O Dy O Ba O", "tags": "11101110100010000010101010011111000100001110011001001010010111100110010111211111121212222121212112221222111211222212111221212112221111222222112111111111111111111", "positions_angstrom": [[0.242, 0.335, 10.719], [8.237, 0.944, 8.98], [10.291, 8.411, 14.759], [2.651, 1.291, 7.016], [4.077, 0.138, 12.857], [9.635, 4.079, 10.495], [4.187, 9.206, 12.196], [8.625, 1.405, 5.906], [6.442, 6.499, 12.114], [2.862, 2.906, 6.946], [1.826, 6.92, 8.299], [10.411, 3.842, 5.857], [3.965, 7.904, 13.178], [6.499, 3.457, 7.18], [7.624, 4.631, 7.224], [4.256, 3.054, 6.025], [7.015, 5.874, 6.4], [8.949, 10.359, 5.484], [5.727, 9.049, 11.61], [7.37, 8.236, 5.358], [7.402, 1.339, 15.739], [3.783, 0.12, 7.053], [2.804, 4.387, 9.776], [3.461, 9.398, 6.022], [6.942, 7.97, 11.557], [7.291, 8.768, 8.564], [8.755, 1.414, 7.55], [8.309, 5.224, 13.598], [0.9, 7.272, 14.578], [8.079, 3.893, 10.052], [0.414, 3.897, 12.883], [3.909, 7.71, 14.808], [2.096, 7.242, 5.153], [6.136, 8.044, 7.674], [7.091, 1.838, 5.42], [2.331, 7.911, 15.252], [9.135, 4.276, 6.769], [0.604, 6.722, 5.64], [6.324, 7.329, 6.211], [3.176, 3.6, 8.405], [0.006, 1.747, 11.506], [7.179, 4.124, 11.374], [7.744, 2.294, 9.762], [7.843, 4.937, 8.788], [9.776, 2.42, 5.275], [7.453, 7.948, 9.962], [1.555, 8.358, 9.025], [1.421, 3.504, 6.44], [3.222, 7.095, 7.476], [0.94, 0.971, 18.256], [3.409, 7.758, 5.998], [8.639, 8.682, 7.605], [6.955, 5.053, 12.737], [4.869, 7.239, 5.489], [3.218, 8.971, 10.902], [10.0, 7.893, 5.375], [8.78, 8.806, 5.957], [1.587, 0.342, 9.783], [7.026, 10.352, 8.812], [5.845, 4.237, 13.616], [0.3, 3.34, 11.394], [4.321, 6.209, 15.224], [1.683, 3.514, 10.598], [5.224, 0.85, 6.829], [3.758, 9.966, 8.514], [4.008, 4.659, 10.735], [1.931, 5.776, 9.419], [0.204, 5.249, 5.02], [0.657, 6.54, 7.258], [2.568, 9.565, 9.565], [5.748, 2.313, 6.308], [9.415, 0.19, 9.771], [6.026, 4.369, 18.283], [6.308, 2.644, 20.283], [7.962, 2.69, 23.975], [1.05, 9.738, 20.31], [7.313, 6.243, 18.365], [4.815, 4.486, 19.887], [4.778, 8.056, 19.674], [7.359, 10.31, 16.438], [6.278, 9.693, 20.313], [2.712, 6.195, 23.968], [10.299, 8.075, 19.786], [10.404, 2.693, 23.918], [5.764, 0.612, 18.25], [7.964, 6.189, 23.97], [2.705, 9.694, 23.972], [10.357, 7.946, 21.961], [9.108, 7.942, 23.547], [0.922, 8.332, 18.175], [6.522, 9.69, 22.447], [1.038, 2.628, 20.412], [9.109, 0.939, 23.55], [3.832, 6.182, 19.605], [7.635, 4.437, 22.158], [3.787, 2.76, 19.513], [9.053, 9.725, 20.065], [3.856, 0.941, 23.548], [5.108, 0.94, 21.963], [7.637, 0.938, 22.162], [2.008, 2.545, 17.132], [5.108, 7.939, 21.961], [3.856, 7.943, 23.545], [3.858, 4.442, 23.549], [10.152, 1.023, 19.848], [8.473, 1.055, 18.519], [0.831, 2.574, 15.582], [1.272, 6.195, 22.442], [7.542, 9.706, 18.704], [6.335, 6.168, 20.251], [6.522, 6.189, 22.446], [7.636, 7.941, 22.16], [5.108, 4.44, 21.964], [10.359, 0.941, 21.962], [3.66, 9.941, 19.992], [10.405, 6.194, 23.915], [4.962, 10.47, 16.505], [9.087, 2.777, 20.13], [3.548, 3.659, 16.528], [2.386, 7.945, 22.153], [2.387, 0.944, 22.156], [6.213, 8.08, 18.257], [6.521, 2.687, 22.448], [7.648, 2.928, 18.723], [1.269, 9.694, 22.442], [7.079, 5.921, 16.448], [4.792, 1.101, 19.94], [10.4, 9.694, 23.917], [1.272, 2.693, 22.444], [2.711, 2.694, 23.973], [8.709, 4.753, 18.705], [8.69, 7.756, 18.549], [0.634, 6.2, 20.195], [5.756, 1.409, 15.32], [5.147, 9.69, 23.915], [9.109, 4.438, 23.545], [5.153, 2.69, 23.921], [5.154, 6.194, 23.921], [7.957, 9.69, 23.98], [2.387, 4.443, 22.158], [1.018, 3.995, 18.107], [10.488, 4.268, 19.798], [10.358, 4.439, 21.959], [2.197, 9.811, 18.517], [7.539, 2.737, 16.617], [9.92, 4.136, 14.78], [2.313, 6.194, 17.424], [8.166, 8.422, 12.448], [7.795, 7.897, 14.966], [0.501, 5.896, 15.403], [3.145, 0.601, 17.004], [1.257, 6.824, 13.082], [10.241, 7.337, 11.239], [6.138, 1.561, 12.579], [8.337, 1.458, 14.439], [3.107, 5.014, 13.012], [0.349, 9.706, 11.807], [5.566, 4.379, 15.928], [4.922, 8.827, 15.406], [0.311, 0.315, 14.148], [3.669, 8.495, 18.002]]}, "structure_after_r2SCAN": {"cell_angstrom": [10.5, 10.5, 29.0], "elements": "Si Si O O O O Si Si O Si Si Si O O Si O O O O O Si Si Si O Si Si O O Si Si O Si O O O O O Si Si O O O O O O O O O O O Si O Si O O O Si O O O Si O O O O O O O O Si Si O O O O O Hf Hf Hf O O O Hf O O O O O Hf O Hf O Hf O O O O Hf O O Hf O Hf Hf Hf O O Hf Hf O Hf O O O O O Hf O O O O O Hf Hf Hf O Hf O Hf O O O O O O Hf O O O O O Hf O Hf O Dy Ba O Ba O O O Ba Ba O Ba O Dy O Ba O", "tags": "11101110100010000010101010011111000100001110011001001010010111100110010111211111121212222121212112221222111211222212111221212112221111222222112111111111111111111", "positions_angstrom": [[0.248, 0.412, 10.718], [8.216, 0.968, 8.989], [10.435, 8.72, 14.639], [2.651, 1.291, 7.016], [4.078, 0.332, 12.627], [9.685, 4.085, 10.409], [4.215, 9.372, 12.042], [8.625, 1.405, 5.906], [6.457, 6.638, 12.027], [2.862, 2.906, 6.946], [1.826, 6.92, 8.299], [10.411, 3.842, 5.857], [4.094, 8.111, 13.087], [6.499, 3.457, 7.18], [7.624, 4.631, 7.224], [4.256, 3.054, 6.025], [7.015, 5.874, 6.4], [8.949, 10.359, 5.484], [5.712, 9.175, 11.384], [7.37, 8.236, 5.358], [7.48, 1.719, 15.674], [3.783, 0.12, 7.053], [2.854, 4.411, 9.776], [3.461, 9.398, 6.022], [6.929, 8.116, 11.494], [7.291, 8.768, 8.564], [8.755, 1.414, 7.55], [8.44, 5.52, 13.472], [1.054, 7.588, 14.5], [8.112, 3.918, 10.046], [0.45, 4.091, 12.808], [4.075, 8.07, 14.716], [2.096, 7.242, 5.153], [6.136, 8.044, 7.674], [7.091, 1.838, 5.42], [2.485, 8.261, 15.146], [9.135, 4.276, 6.769], [0.604, 6.722, 5.64], [6.324, 7.329, 6.211], [3.176, 3.6, 8.405], [0.065, 1.837, 11.511], [7.269, 4.237, 11.384], [7.722, 2.332, 9.759], [7.843, 4.937, 8.788], [9.776, 2.42, 5.275], [7.521, 7.964, 9.943], [1.528, 8.376, 8.979], [1.421, 3.504, 6.44], [3.222, 7.095, 7.476], [1.143, 1.506, 18.177], [3.409, 7.758, 5.998], [8.639, 8.682, 7.605], [7.059, 5.258, 12.687], [4.869, 7.239, 5.489], [3.16, 9.001, 10.861], [10.0, 7.893, 5.375], [8.78, 8.806, 5.957], [1.557, 0.38, 9.729], [7.026, 10.352, 8.812], [5.968, 4.495, 13.623], [0.352, 3.43, 11.362], [4.511, 6.605, 15.215], [1.745, 3.532, 10.587], [5.224, 0.85, 6.829], [3.758, 9.966, 8.514], [4.072, 4.682, 10.717], [1.97, 5.792, 9.423], [0.204, 5.249, 5.02], [0.657, 6.54, 7.258], [2.523, 9.59, 9.524], [5.748, 2.313, 6.308], [9.402, 0.262, 9.804], [6.234, 4.914, 18.199], [6.526, 3.208, 20.189], [8.195, 3.261, 23.875], [1.281, 10.295, 20.22], [7.54, 6.767, 18.249], [5.041, 5.077, 19.804], [5.05, 8.648, 19.604], [7.563, 10.72, 16.444], [6.52, 10.205, 20.224], [2.945, 6.766, 23.868], [10.543, 8.622, 19.683], [10.637, 3.264, 23.818], [5.976, 1.15, 18.2], [8.197, 6.76, 23.87], [2.938, 10.265, 23.872], [10.591, 8.517, 21.861], [9.342, 8.513, 23.448], [1.206, 8.87, 18.086], [6.755, 10.261, 22.347], [1.248, 3.193, 20.309], [9.342, 1.51, 23.45], [4.077, 6.799, 19.485], [7.868, 5.008, 22.058], [4.01, 3.358, 19.462], [9.3, 10.266, 19.966], [4.089, 1.512, 23.448], [5.341, 1.511, 21.863], [7.87, 1.509, 22.062], [2.179, 3.034, 17.006], [5.342, 8.51, 21.861], [4.089, 8.514, 23.445], [4.091, 5.013, 23.449], [10.359, 1.583, 19.767], [8.698, 1.597, 18.433], [0.996, 2.981, 15.472], [1.505, 6.766, 22.342], [7.795, 10.237, 18.616], [6.566, 6.739, 20.148], [6.755, 6.76, 22.346], [7.869, 8.512, 22.06], [5.341, 5.011, 21.865], [10.592, 1.512, 21.862], [3.892, 10.488, 19.919], [10.638, 6.765, 23.815], [5.091, 10.706, 16.598], [9.288, 3.33, 20.031], [3.707, 4.161, 16.437], [2.619, 8.516, 22.053], [2.62, 1.515, 22.056], [6.442, 8.635, 18.128], [6.754, 3.258, 22.348], [7.845, 3.452, 18.616], [1.502, 10.266, 22.342], [7.292, 6.396, 16.351], [4.998, 1.689, 19.851], [10.633, 10.266, 23.817], [1.506, 3.264, 22.344], [2.944, 3.265, 23.873], [8.913, 5.275, 18.58], [8.93, 8.269, 18.47], [0.862, 6.746, 20.079], [5.86, 1.665, 15.277], [5.38, 10.261, 23.815], [9.342, 5.01, 23.445], [5.386, 3.261, 23.821], [5.388, 6.765, 23.821], [8.19, 10.261, 23.88], [2.62, 5.014, 22.058], [1.193, 4.497, 17.985], [10.69, 4.815, 19.685], [10.592, 5.01, 21.859], [2.408, 10.389, 18.447], [7.626, 3.159, 16.509], [10.039, 4.504, 14.72], [2.509, 6.665, 17.354], [8.103, 8.644, 12.407], [7.913, 8.394, 14.929], [0.664, 6.236, 15.366], [3.352, 1.139, 16.937], [1.397, 7.052, 13.028], [10.198, 7.446, 11.329], [6.102, 1.827, 12.596], [8.432, 1.783, 14.38], [3.261, 5.28, 13.003], [0.368, 9.811, 11.826], [5.749, 4.814, 15.885], [5.07, 9.242, 15.219], [0.417, 0.659, 14.088], [4.003, 9.216, 17.818]]}, "notes_on_the_results": {"known_limit": "Where our DFT code holds a lanthanide's 4f shell in the core, it uses pslibrary's PAW files with an added f projector. That projector was set by agreement with VASP, so a repeat in VASP isn't wholly independent. "}, "run_times": ["melt and quench of 2 cells with the learned potential PET-MAD, 64 runs (161 atoms): 2,192 to 5,043 s each on 4 vCPUs (AMD EPYC, Intel Xeon).", "r²SCAN relaxation in our DFT code, 128 runs (161 atoms): 113 to 1,314 s each on 16 vCPUs (AMD EPYC, Intel Xeon).", "HSE06 single point in our DFT code, 4 runs (161 atoms): 537 to 1,134 s each on 16 vCPUs (AMD EPYC, Intel Xeon)."]}